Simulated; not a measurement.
{"formula": "Hf5Rh4Zn", "space_group": "P4/mmm", "property": "relaxed structure and formation energy", "method": {"name": "r²SCAN", "program": "dft", "known_error": "On alloys and other crystals with few anions or none in our tests, it missed measured formation enthalpies by 0.05 eV per atom and volumes by 1.5% on average. Its competing phases and elements may have used any of our builds. Put on one zero, their energies agreed within 0.13 meV per atom in nine of ten, but about one magnetic run in fifty ended in another state."}, "notes": ["A learned potential took the relaxation's first steps, and DFT finished it. No distortion of lower symmetry was looked for, except any that an order of spins or orbitals brings, so the crystal may be unstable against one.", "The values with spin–orbit coupling rest on a further run, with no atom moved. All the others leave it out.", "The hull is built from a list of measured and predicted phases of these elements, in the same method. Most of those were relaxed by a learned potential and then loosely by DFT, which in a few left the potential's cell as it was.", "In our tests the cohesive energies of 22 transition metals missed by 0.4 eV per atom on average, and a compound carries its elements' errors in proportion.", "The states at the Fermi level are averaged over about 0.1 eV.", "A label such as Hf1 counts that element's sites, in the structure's order.", "The formation energy is relative to hcp Hf, fcc Rh and hcp Zn.", "Our list of phases has no other structure of this formula, so none was compared."], "structure": {"cell": {"a": 3.31, "c": 15.788}, "sites": [["Hf", "1a", 0, 0, 0], ["Hf", "2g", 0, 0, 0.1994], ["Hf", "2g", 0, 0, 0.3974], ["Rh", "2h", 0.5, 0.5, 0.0988], ["Rh", "2h", 0.5, 0.5, 0.2982], ["Zn", "1d", 0.5, 0.5, 0.5]], "relaxed_in": "r²SCAN", "before_relaxation": {"source": "a calculated one from the Alexandria database", "space_group": "P4/mmm", "cell": {"a": 3.32, "c": 15.909}, "sites": [["Hf", "1a", 0, 0, 0], ["Hf", "2g", 0, 0, 0.1996], ["Hf", "2g", 0, 0, 0.3975], ["Rh", "2h", 0.5, 0.5, 0.0986], ["Rh", "2h", 0.5, 0.5, 0.2982], ["Zn", "1d", 0.5, 0.5, 0.5]]}}, "values": {"formation_energy_eV_per_atom": -0.753, "energy_above_hull_meV_per_atom": 52, "cohesive_energy_eV_per_atom": 6.26, "band_gap_eV": 0.0, "states_at_fermi_level_per_eV_per_atom": 0.67, "unenhanced_sommerfeld_coefficient_mJ_per_K2_per_mol_of_atoms": 1.59, "density_g_per_cm3": 13.15, "volume_Å3_per_atom": 17.3, "magnetic_order": "none", "formation_energy_with_spin_orbit_eV_per_atom": -0.76, "band_gap_with_spin_orbit_eV": 0.0, "states_at_fermi_level_with_spin_orbit_per_eV_per_atom": 0.68, "dimensions_of_bonding": 3, "is_polar": false, "nearest_neighbours_Å": {"Hf–Rh": 2.81, "Hf–Zn": 2.85}, "neighbours": {"Hf1": "8 Rh at 2.81 Å and 6 Hf (2 at 3.15 and 4 at 3.31 Å)", "Hf2": "8 Rh (4 at 2.81 and 4 at 2.83 Å) and 6 Hf (1 at 3.13, 1 at 3.15 and 4 at 3.31 Å)", "Hf3": "4 Rh at 2.82 Å, 4 Zn at 2.85 Å and 6 Hf (1 at 3.13, 1 at 3.24 and 4 at 3.31 Å)", "Rh1": "8 Hf (4 at 2.81 and 4 at 2.83 Å) and 6 Rh (1 at 3.12, 1 at 3.15 and 4 at 3.31 Å)", "Rh2": "8 Hf (4 at 2.81 and 4 at 2.82 Å), 5 Rh (1 at 3.15 and 4 at 3.31 Å) and 1 Zn at 3.19 Å", "Zn": "8 Hf at 2.85 Å, 2 Rh at 3.19 Å and 4 Zn at 3.31 Å"}, "lowest_mixture_of_other_formulas": [{"formula": "HfRh", "space_group": "Cmcm", "share_of_atoms": 0.8, "formation_energy_eV_per_atom": -0.946, "structure_is_by_analogy": true}, {"formula": "Hf6Zn7", "space_group": "R-3m", "share_of_atoms": 0.163, "formation_energy_eV_per_atom": -0.256, "structure_is_from": "OQMD"}, {"formula": "Hf2Zn", "space_group": "I4/mmm", "share_of_atoms": 0.037, "formation_energy_eV_per_atom": -0.202, "structure_is_from": "the Materials Project"}], "energy_above_that_mixture_meV_per_atom": 52}, "notes_on_the_results": {"notes": ["No lower state came from starting with parallel or opposed spins."]}, "run_times": {"relaxation_and_ground_state": ["The learned potential PET-MAD, first guess at the structure, which DFT may not use (10 atoms): 13 s on 4 vCPUs (Intel Xeon).", "r²SCAN single point, 9 runs (10 atoms): from 8 s (50 k-points, spin-polarised) to 30 s (256 k-points, spin-polarised, light settings) on 4 vCPUs (AMD EPYC), summing to 3.0 min.", "r²SCAN single point, 2 runs (20 atoms, 128 k-points, spin-polarised, light settings): 16 to 18 s each on 16 vCPUs (AMD EPYC).", "r²SCAN relaxation, 2 runs (10 atoms, 5 steps): 10 s (256 k-points) and 13 s (484 k-points) on 16 vCPUs (AMD EPYC).", "r²SCAN single point with band energies (10 atoms, 288 k-points, bands at 141 k-points): 8 s on 16 vCPUs (AMD EPYC).", "r²SCAN single point with density of states (10 atoms, 98 k-points, 784-point k-mesh for the density of states): 24 s on 4 vCPUs (AMD EPYC).", "r²SCAN+SOC single point with density of states (10 atoms, 98 k-points, 784-point k-mesh for the density of states): 24 s on 16 vCPUs (AMD EPYC).", "Together these used 38 vCPU-minutes."]}}